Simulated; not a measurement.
{"formula": "Na2PtIr2S6", "space_group": "C2/m", "property": "band gap", "method": {"name": "HSE06, without phonons or spin–orbit coupling, but for the values that name the coupling", "program": "dft", "known_error": "In our tests on nine compounds of Pd, Pt or Ir without moments, none an oxide, fluoride or chloride, HSE06 missed the measured gap by 0.3 eV on average, either way."}, "notes": ["In our tests on eight semiconductors of Ru or Ir, HSE06's gaps were 0.3 eV wider than measured on average, and r²SCAN's were the nearer in six.", "HSE06's band edges were sought on its k-mesh, at points where the ground state's bands lie at or near their edges, and where its own levels pointed to a narrower gap. So a place that symmetry doesn't fix is usually taken from those bands, and is only rough.", "The change that spin–orbit coupling makes to the gap is from HSE06 made self-consistent with it.", "Coordinates of k are in the reciprocal axes of the conventional cell."], "structure": {"cell": {"a": 6.223, "b": 10.81, "c": 6.713, "beta": 107.91}, "sites": [["Na", "4g", 0, 0.1648, 0], ["Pt", "2c", 0, 0, 0.5], ["Ir", "4h", 0, 0.3325, 0.5], ["S", "4i", 0.2724, 0, 0.3123], ["S", "8j", 0.2288, 0.1678, 0.6859]], "relaxed_in": "r²SCAN", "starting_structure": "a calculated one from the Alexandria database"}, "values": {"band_gap_eV": 1.86, "gap_type": "indirect", "valence_top_at": "near k = (0.19, 0.53, 0.36)", "conduction_bottom_at": "near k = (0.27, 0.75, 0.22)", "least_direct_gap_eV": 1.97, "least_direct_gap_at": "near k = (0.25, 0.66, 0.27)", "band_gap_with_spin_orbit_eV": 1.85, "least_direct_gap_with_spin_orbit_eV": 1.93}, "ground_state": {"method": "r²SCAN", "program": "dft", "energy_above_hull_meV_per_atom": 0, "band_gap_eV": 1.13, "band_gap_with_spin_orbit_eV": 1.12, "magnetic_order": "none"}, "notes_on_the_results": {"notes": ["At their nearest, the two edges' k-points lie 0.19 Å⁻¹ apart."]}, "run_times": {"this_property": ["HSE06 single point with band energies, 2 runs (11 atoms): 15 s (3×3×3 k-mesh, bands at 3 k-points) and 26 s (80 k-points, bands at 9 k-points) on 16 vCPUs (Intel Xeon).", "HSE06+SOC single point with band energies (11 atoms, 3×3×3 k-mesh, bands at 3 k-points): 85 s on 16 vCPUs (Intel Xeon).", "Together these used 34 vCPU-minutes."]}}